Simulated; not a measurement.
{"formula": "PrPdZn", "space_group": "P-62m", "property": "surface energy and work function", "of": {"face": "(1 0 -1 0)", "terminations": ["Pd, with Pr at 0.50 Å beneath it as cut", "Zn, with PrPdZn at 1.54 Å beneath it as cut"]}, "method": {"name": "r²SCAN on a slab", "program": "our DFT code", "known_error": "In our r²SCAN tests, work functions were 0.2 eV too low on average and up to 0.7 (37 faces of 16 crystals), and five elements' mean surface energies within 21% of measurement; compounds' are untested."}, "notes": ["The surface stress is rough: in our test on one face of a metal, it went from 0.8 to 1.9 N/m with the mesh and the thickness.", "The cut breaks 20.2 Pr–Zn (3.29 to 3.32 Å), 10.1 Pd–Zn (2.90 Å), 10.1 Pr–Pd (3.01 to 3.05 Å) and 6.7 Pr–Pr (3.90 Å) bonds per nm², for the two new faces together.", "The slab's two sides differ, so its energy and stress are their means, and any pair of numbers is in the order of the terminations.", "The slab is bare and stoichiometric. A learned potential (PET-OMat) chose its cut and starting positions, from which r²SCAN relaxed it, with its middle held. A reconstruction may have been missed, and no other thickness was tried.", "The remaining notes are on the crystal's structure and ground state.", "A real form can lie above another if it is made at high pressure or temperature. DFT can also misrank two forms, as r²SCAN puts rutile above anatase, and hcp Co above bcc.", "Pr is calculated as trivalent, with its 4f electrons held in the core, so their moment and levels are left out. Its PAW file is pslibrary's, regenerated with an added f projector that was set by agreement with VASP."], "caution": "The crystal's structure or ground state is in some doubt; see the notes after the results.", "structure": {"cell": {"a": 7.441, "c": 3.984}, "sites": [["Pr", "3f", 0.4101, 0, 0], ["Pd", "1a", 0, 0, 0], ["Pd", "2d", "1/3", "2/3", 0.5], ["Zn", "3g", 0.7617, 0, 0.5]], "relaxed_in": "r²SCAN", "starting_structure": "a calculated one from the Materials Project", "slab": {"atoms": 18, "thickness_A": 12.9, "surface_cell": {"a": 3.98, "b": 7.44, "gamma": 90.0}}}, "values": {"mean_surface_energy_J_per_m2": 1.14, "work_function_eV": [3.46, 3.74], "mean_tensile_surface_stress_averaged_over_directions_N_per_m": 0.2, "outer_atoms_move_out_from_slab_middle_A": [{"Pd": -0.17}, {"Zn": -0.4}]}, "ground_state": {"method": "r²SCAN", "program": "our DFT code", "energy_above_hull_meV_per_atom": 15, "magnetic_order_without_4f_moments": "none"}, "notes_on_the_results": {"notes": ["Another cut of this face gives 1.14 J/m², as the mean of its two sides.", "Another cut of this face gives 1.26 J/m².", "The remaining notes are on the crystal's structure and ground state.", "The crystal lies 15 meV per atom above another structure of this formula, one built by analogy with a form of LaPdZn, in space group Pnma."]}, "run_times": {"this_property": ["The learned potential PET-OMat, first guess at the structure, which DFT may not use (9 atoms): 8 s on 4 vCPUs (AMD EPYC).", "The learned potential PET-OMat, screening and relaxations of candidate slabs, 3 runs (at most 112 atoms): from 36 s (1 face) to 3.5 min (10 faces) on 16 vCPUs (AMD EPYC), summing to 5.2 min.", "Our DFT code, r²SCAN relaxation in a fixed cell, 5 runs (cell with vacuum): from 37 s (18 atoms, 50 k-points, 5 steps) to 71 s (36 atoms, 25 k-points, 4 steps) on 16 vCPUs (AMD EPYC), summing to 3.8 min.", "Our DFT code, r²SCAN single point, 5 runs (cell with vacuum): from 23 s (27 atoms, 64 k-points) to 66 s (36 atoms, 49 k-points) on 16 vCPUs (AMD EPYC), summing to 3.5 min.", "Our DFT code, r²SCAN single point, 3 runs (9 atoms): from 34 s (1,088 k-points) to 2.1 min (1,232 k-points) on 4 vCPUs (AMD EPYC), summing to 4.7 min.", "Together these used 3.6 vCPU-hours.", "These runs were for 5 cuts of its faces together."]}}